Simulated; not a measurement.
{"material": "CuZn(110) on Nb-ended Nb₂AlC(0001) (211 MAX structure)", "family": "metal films on conducting carbides and nitrides", "design": {"metal": "CuZn(110)", "substrate": "Nb2AlC(0001):Nb"}, "interface": "CuZn(110) on Nb-ended Nb₂AlC(0001) (211 MAX structure)", "metal_structure": "caesium chloride", "model": "A clean film on a clean face, at 0 K. It is strained to a common cell with at least six of its atoms to a layer, and never to a smaller one or a multiple of that, even where the two lattices match, so it usually meets the face at many different sites. The work of adhesion is the work to part them, or twice the metal's surface energy if that is less. The contact angle follows from it by the Young–Dupré equation.", "method": "r²SCAN+rVV10 with PAW at 450 eV, in the DFT code. The learned potential PET-MAD searched for the face's reconstruction and the film's placing, and DFT relaxed the lowest that it found, with the ceramic's lower half held and the film's outer layers rigid. There is no dipole correction. Each material's crystal and surface energy, and an insulator's band edges, were calculated once beforehand, and aren't among this design's timed runs.", "check_against_measurements": {"summary": "The work of adhesion was compared with published wetting, mostly read at second hand (Samsonov 1980, Xiao 1996, Nicholas 1998, Frage 2002, and others). Nearly all is of liquid drops, whose works were divided by 0.78, the median ratio of the liquids' measured tensions to the calculated surface energies. Only six pairs on these crystals were scored, too few for a verdict. Changes between Ag, Cu, Co and Ni on TiN were 0.89 J/m² off, against 1.68 for predicting none. The one change of substrate was 2.7 J/m² off, against a single doubtful angle for Co on ZrN, so the least change is supported only for a change of metal. On TiN and TiC, Ag, Cu, Co and Sn came out 0.5 to 1.2 J/m² too high. Pairs that reacted in the laboratory or were disputed were left out, though some are allowed here, such as Co on TiC. The angle was not scored, and the height is unchecked. Those six are all on the rock salt structure. Two that were found later, Cu on Mo₂C and Ag on Ti₂SnC, were missed by 0.1 and 0.2 J/m². The second was calculated to wet fully, so its value is just twice silver's surface energy. The other structures are unchecked, as are films of Sb, Bi and compounds.", "properties": {"work of adhesion": {"bar": "missed, with an error in a change of 1.30 J/m² where at most 0.45 was allowed, on 4 independent changes where 8 were needed", "least_change_taken_as_resolved": "1.5 J/m²"}}}, "warnings": ["This face's ending names its highest atoms, or an ionic crystal's highest cation, which needn't make up its whole outer plane.", "The film is perfectly ordered, and none of its elements is let gather at a face. Its contact angle is only formal."], "work_of_adhesion_J_per_m2": 3.23, "work_to_part_J_per_m2": 4.09, "work_to_part_before_sides_relax_J_per_m2": 4.37, "work_to_part_by_PET_MAD_J_per_m2": 3.62, "given_back_as_sides_relax_J_per_m2": {"film": 0.24, "ceramic": 0.05}, "contact_angle_degrees": 0, "metal_surface_energy_J_per_m2": 1.61, "ceramic_surface_energy_mean_of_both_faces_J_per_m2": 2.66, "first_layer_above_highest_ceramic_atom_angstrom": 2.25, "first_layer_to_nearest_ceramic_atom": {"Cu–Nb": {"least_angstrom": 2.57, "mean_angstrom": 2.65, "film_atoms": 8, "film_atoms_near_the_least": 8, "near_means_within_angstrom": 0.35}, "Cu–C": {"least_angstrom": 3.51, "mean_angstrom": 3.68, "film_atoms": 8, "film_atoms_near_the_least": 8, "near_means_within_angstrom": 0.35}, "Cu–Al": {"least_angstrom": 7.08, "mean_angstrom": 7.14, "film_atoms": 8, "film_atoms_near_the_least": 8, "near_means_within_angstrom": 0.35}, "Zn–Nb": {"least_angstrom": 2.66, "mean_angstrom": 2.74, "film_atoms": 8, "film_atoms_near_the_least": 8, "near_means_within_angstrom": 0.35}, "Zn–C": {"least_angstrom": 3.57, "mean_angstrom": 3.77, "film_atoms": 8, "film_atoms_near_the_least": 7, "near_means_within_angstrom": 0.35}, "Zn–Al": {"least_angstrom": 7.18, "mean_angstrom": 7.24, "film_atoms": 8, "film_atoms_near_the_least": 8, "near_means_within_angstrom": 0.35}}, "in_the_top_angstrom_of_a_cell_of_the_bare_face": "1 Nb", "area_angstrom2": 91.5, "film_principal_strains": [0.0104, -0.0525], "angle_as_laid_between_film_shortest_in_plane_bond_and_face_shortest_repeat_degrees": 7.6, "k_mesh": [3, 3, 1], "crystals": ["Nb₂AlC is indexed in P63/mmc, with a = 3.099 Å, c = 13.924 Å, as DFT relaxed it. It started from the Materials Project's entry mp-996162, which PET-MAD relaxed first.", "CuZn is indexed in Pm-3m, with a = 2.906 Å, as DFT relaxed it. It started from the Crystallography Open Database's entry 9008814, which PET-MAD relaxed first."], "structure_relaxed_by_PET_MAD": {"cell_angstrom": [[6.198, 5.368, 0.0], [-7.747, 8.051, 0.0], [0.0, 0.0, 31.385]], "elements": ["Nb", "Nb", "Nb", "Nb", "Nb", "Nb", "Nb", "Nb", "Nb", "Nb", "Nb", "C", "C", "C", "C", "C", "C", "C", "C", "C", "C", "C", "Nb", "Nb", "Nb", "Nb", "Nb", "Nb", "Nb", "Nb", "Nb", "Nb", "Nb", "Al", "Al", "Al", "Al", "Al", "Al", "Al", "Al", "Al", "Al", "Al", "Nb", "Nb", "Nb", "Nb", "Nb", "Nb", "Nb", "Nb", "Nb", "Nb", "Nb", "C", "C", "C", "C", "C", "C", "C", "C", "C", "C", "C", "Nb", "Nb", "Nb", "Nb", "Nb", "Nb", "Nb", "Nb", "Nb", "Nb", "Nb", "Al", "Al", "Al", "Al", "Al", "Al", "Al", "Al", "Al", "Al", "Al", "Zn", "Zn", "Zn", "Zn", "Zn", "Zn", "Zn", "Zn", "Cu", "Cu", "Cu", "Cu", "Cu", "Cu", "Cu", "Cu", "Zn", "Zn", "Zn", "Zn", "Zn", "Zn", "Zn", "Zn", "Cu", "Cu", "Cu", "Cu", "Cu", "Cu", "Cu", "Cu", "Zn", "Zn", "Zn", "Zn", "Zn", "Zn", "Zn", "Zn", "Cu", "Cu", "Cu", "Cu", "Cu", "Cu", "Cu", "Cu", "Zn", "Zn", "Zn", "Zn", "Zn", "Zn", "Zn", "Zn", "Cu", "Cu", "Cu", "Cu", "Cu", "Cu", "Cu", "Cu"], "positions_angstrom": [[-4.7, 6.295, 17.236], [-3.059, 8.985, 17.158], [-3.107, 3.579, 17.178], [-1.524, 6.255, 17.277], [0.028, 8.929, 17.195], [4.638, 6.255, 17.171], [-0.011, 3.532, 17.164], [1.603, 6.2, 17.201], [-1.542, 11.639, 17.187], [-6.226, 8.965, 17.19], [3.133, 3.556, 17.16], [-4.638, 8.068, 15.996], [-3.081, 10.737, 15.916], [-3.104, 5.393, 16.031], [-1.532, 8.034, 15.985], [0.009, 10.726, 15.971], [-1.561, 2.676, 15.954], [-0.003, 5.356, 16.003], [1.559, 8.016, 15.983], [-1.544, 13.418, 15.948], [1.558, 2.679, 15.945], [3.109, 5.346, 15.926], [-3.089, 7.145, 14.734], [-1.524, 9.83, 14.704], [-1.559, 4.486, 14.721], [0.004, 7.139, 14.723], [1.566, 9.839, 14.723], [-0.0, 1.788, 14.686], [1.538, 4.467, 14.697], [3.1, 7.154, 14.69], [-6.174, 7.156, 14.709], [-4.648, 9.829, 14.69], [4.665, 4.471, 14.684], [-4.639, 6.258, 12.457], [-3.092, 8.933, 12.452], [-3.101, 3.588, 12.452], [-1.553, 6.265, 12.456], [0.011, 8.938, 12.455], [4.646, 6.264, 12.441], [-0.012, 3.587, 12.449], [1.541, 6.261, 12.448], [-1.535, 11.624, 12.448], [-6.195, 8.939, 12.446], [3.095, 3.577, 12.446], [-3.099, 7.157, 10.206], [-1.55, 9.84, 10.206], [-1.55, 4.473, 10.206], [0.0, 7.157, 10.206], [1.55, 9.84, 10.206], [0.0, 1.789, 10.206], [1.55, 4.473, 10.206], [3.099, 7.157, 10.206], [-6.198, 7.157, 10.206], [-4.648, 9.84, 10.206], [4.648, 4.473, 10.206], [-4.647, 8.052, 8.96], [-3.098, 10.736, 8.96], [-3.098, 5.368, 8.96], [-1.548, 8.052, 8.96], [0.001, 10.736, 8.96], [-1.548, 2.684, 8.96], [0.001, 5.368, 8.96], [1.551, 8.052, 8.96], [-7.746, 8.052, 8.96], [1.551, 2.684, 8.96], [3.1, 5.368, 8.96], [-4.646, 6.263, 7.708], [-3.096, 8.947, 7.708], [-3.096, 3.58, 7.708], [-1.547, 6.263, 7.708], [0.003, 8.947, 7.708], [4.651, 6.263, 7.708], [0.003, 3.58, 7.708], [1.552, 6.263, 7.708], [-1.547, 11.631, 7.708], [-6.195, 8.947, 7.708], [3.102, 3.58, 7.708], [-3.099, 7.157, 5.5], [-1.549, 9.841, 5.5], [-1.549, 4.473, 5.5], [0.0, 7.157, 5.5], [1.55, 9.841, 5.5], [0.0, 1.789, 5.5], [1.55, 4.473, 5.5], [3.099, 7.157, 5.5], [-6.198, 7.157, 5.5], [-4.648, 9.841, 5.5], [4.649, 4.473, 5.5], [-0.291, 10.854, 19.5], [2.422, 13.742, 19.655], [-2.329, 13.049, 19.504], [0.691, 15.76, 19.508], [-4.424, 15.22, 19.447], [-0.989, 17.979, 19.581], [-6.113, 17.202, 19.526], [-3.104, 19.784, 19.951], [2.308, 11.381, 19.69], [-1.341, 8.67, 19.453], [0.079, 13.21, 19.555], [-2.968, 10.694, 19.464], [-1.795, 15.45, 19.464], [-4.75, 12.824, 19.525], [-3.42, 17.479, 19.463], [-7.061, 15.054, 19.482], [1.125, 12.438, 21.709], [-1.947, 9.772, 21.667], [-0.797, 14.454, 21.636], [-3.863, 11.772, 21.657], [-2.692, 16.442, 21.666], [-5.805, 13.812, 21.611], [-4.571, 18.448, 21.754], [-7.804, 15.819, 21.715], [0.627, 10.078, 21.726], [3.579, 12.826, 21.797], [-1.353, 12.094, 21.648], [1.699, 14.819, 21.767], [-3.317, 14.125, 21.612], [-0.172, 16.8, 21.716], [-5.242, 16.139, 21.709], [-2.037, 18.758, 21.825], [-0.355, 11.13, 23.83], [2.744, 13.813, 23.83], [-2.292, 13.142, 23.83], [0.807, 15.826, 23.83], [-4.228, 15.155, 23.83], [-1.13, 17.839, 23.83], [-6.165, 17.168, 23.83], [-3.066, 19.852, 23.83], [2.163, 11.465, 23.83], [-0.936, 8.781, 23.83], [0.226, 13.478, 23.83], [-2.873, 10.794, 23.83], [-1.71, 15.491, 23.83], [-4.81, 12.807, 23.83], [-3.647, 17.504, 23.83], [-6.746, 14.82, 23.83], [1.195, 12.472, 25.885], [-1.904, 9.788, 25.885], [-0.742, 14.484, 25.885], [-3.841, 11.801, 25.885], [-2.679, 16.497, 25.885], [-5.778, 13.813, 25.885], [-4.616, 18.51, 25.885], [-7.715, 15.826, 25.885], [0.614, 10.123, 25.885], [3.713, 12.807, 25.885], [-1.323, 12.136, 25.885], [1.776, 14.82, 25.885], [-3.26, 14.149, 25.885], [-0.161, 16.833, 25.885], [-5.197, 16.162, 25.885], [-2.098, 18.846, 25.885]]}, "structure_relaxed_by_DFT": {"cell_angstrom": [[6.198, 5.368, 0.0], [-7.747, 8.051, 0.0], [0.0, 0.0, 31.385]], "elements": ["Nb", "Nb", "Nb", "Nb", "Nb", "Nb", "Nb", "Nb", "Nb", "Nb", "Nb", "C", "C", "C", "C", "C", "C", "C", "C", "C", "C", "C", "Nb", "Nb", "Nb", "Nb", "Nb", "Nb", "Nb", "Nb", "Nb", "Nb", "Nb", "Al", "Al", "Al", "Al", "Al", "Al", "Al", "Al", "Al", "Al", "Al", "Nb", "Nb", "Nb", "Nb", "Nb", "Nb", "Nb", "Nb", "Nb", "Nb", "Nb", "C", "C", "C", "C", "C", "C", "C", "C", "C", "C", "C", "Nb", "Nb", "Nb", "Nb", "Nb", "Nb", "Nb", "Nb", "Nb", "Nb", "Nb", "Al", "Al", "Al", "Al", "Al", "Al", "Al", "Al", "Al", "Al", "Al", "Zn", "Zn", "Zn", "Zn", "Zn", "Zn", "Zn", "Zn", "Cu", "Cu", "Cu", "Cu", "Cu", "Cu", "Cu", "Cu", "Zn", "Zn", "Zn", "Zn", "Zn", "Zn", "Zn", "Zn", "Cu", "Cu", "Cu", "Cu", "Cu", "Cu", "Cu", "Cu", "Zn", "Zn", "Zn", "Zn", "Zn", "Zn", "Zn", "Zn", "Cu", "Cu", "Cu", "Cu", "Cu", "Cu", "Cu", "Cu", "Zn", "Zn", "Zn", "Zn", "Zn", "Zn", "Zn", "Zn", "Cu", "Cu", "Cu", "Cu", "Cu", "Cu", "Cu", "Cu"], "positions_angstrom": [[-4.711, 6.278, 17.213], [-3.066, 8.986, 17.144], [-3.111, 3.564, 17.154], [-1.522, 6.259, 17.256], [0.019, 8.939, 17.178], [4.634, 6.254, 17.135], [-0.006, 3.544, 17.134], [1.608, 6.209, 17.166], [-1.549, 11.628, 17.161], [-6.23, 8.973, 17.156], [3.137, 3.556, 17.137], [-4.644, 8.062, 15.981], [-3.083, 10.73, 15.902], [-3.107, 5.382, 16.013], [-1.54, 8.038, 15.973], [0.002, 10.726, 15.942], [-1.561, 2.679, 15.931], [0.001, 5.363, 15.972], [1.553, 8.026, 15.951], [-1.546, 13.414, 15.929], [1.56, 2.691, 15.918], [3.114, 5.342, 15.901], [-3.09, 7.145, 14.729], [-1.531, 9.826, 14.685], [-1.556, 4.488, 14.709], [-0.0, 7.145, 14.713], [1.558, 9.842, 14.703], [-0.001, 1.786, 14.671], [1.544, 4.469, 14.674], [3.096, 7.153, 14.674], [-6.183, 7.153, 14.694], [-4.646, 9.823, 14.674], [4.658, 4.463, 14.667], [-4.636, 6.259, 12.452], [-3.091, 8.927, 12.446], [-3.094, 3.588, 12.446], [-1.551, 6.267, 12.453], [0.016, 8.934, 12.446], [4.649, 6.262, 12.434], [-0.014, 3.587, 12.442], [1.54, 6.264, 12.44], [-1.532, 11.62, 12.439], [-6.2, 8.935, 12.438], [3.095, 3.574, 12.436], [-3.099, 7.157, 10.206], [-1.55, 9.84, 10.206], [-1.55, 4.473, 10.206], [0.0, 7.157, 10.206], [1.55, 9.84, 10.206], [0.0, 1.789, 10.206], [1.55, 4.473, 10.206], [3.099, 7.157, 10.206], [-6.198, 7.157, 10.206], [-4.648, 9.84, 10.206], [4.648, 4.473, 10.206], [-4.647, 8.052, 8.96], [-3.098, 10.736, 8.96], [-3.098, 5.368, 8.96], [-1.548, 8.052, 8.96], [0.001, 10.736, 8.96], [-1.548, 2.684, 8.96], [0.001, 5.368, 8.96], [1.551, 8.052, 8.96], [-7.746, 8.052, 8.96], [1.551, 2.684, 8.96], [3.1, 5.368, 8.96], [-4.646, 6.263, 7.708], [-3.096, 8.947, 7.708], [-3.096, 3.58, 7.708], [-1.547, 6.263, 7.708], [0.003, 8.947, 7.708], [4.651, 6.263, 7.708], [0.003, 3.58, 7.708], [1.552, 6.263, 7.708], [-1.547, 11.631, 7.708], [-6.195, 8.947, 7.708], [3.102, 3.58, 7.708], [-3.099, 7.157, 5.5], [-1.549, 9.841, 5.5], [-1.549, 4.473, 5.5], [0.0, 7.157, 5.5], [1.55, 9.841, 5.5], [0.0, 1.789, 5.5], [1.55, 4.473, 5.5], [3.099, 7.157, 5.5], [-6.198, 7.157, 5.5], [-4.648, 9.841, 5.5], [4.649, 4.473, 5.5], [-0.3, 10.859, 19.493], [2.396, 13.709, 19.616], [-2.352, 13.038, 19.464], [0.674, 15.766, 19.484], [-4.414, 15.23, 19.44], [-0.997, 17.974, 19.554], [-6.135, 17.193, 19.513], [-3.094, 19.809, 19.932], [2.344, 11.347, 19.636], [-1.358, 8.683, 19.415], [0.049, 13.21, 19.494], [-2.989, 10.678, 19.414], [-1.808, 15.447, 19.4], [-4.768, 12.855, 19.445], [-3.433, 17.507, 19.416], [-7.062, 15.053, 19.427], [1.123, 12.436, 21.647], [-1.942, 9.777, 21.632], [-0.793, 14.459, 21.585], [-3.868, 11.789, 21.594], [-2.694, 16.455, 21.617], [-5.802, 13.833, 21.545], [-4.569, 18.456, 21.724], [-7.802, 15.827, 21.675], [0.625, 10.084, 21.708], [3.57, 12.836, 21.77], [-1.356, 12.094, 21.599], [1.704, 14.83, 21.727], [-3.309, 14.142, 21.57], [-0.172, 16.815, 21.694], [-5.244, 16.156, 21.686], [-2.03, 18.766, 21.79], [-0.36, 11.132, 23.788], [2.739, 13.816, 23.788], [-2.297, 13.145, 23.788], [0.802, 15.829, 23.788], [-4.234, 15.158, 23.788], [-1.135, 17.842, 23.788], [-6.171, 17.171, 23.788], [-3.072, 19.854, 23.788], [2.158, 11.468, 23.788], [-0.941, 8.784, 23.788], [0.221, 13.48, 23.788], [-2.878, 10.796, 23.788], [-1.716, 15.493, 23.788], [-4.815, 12.809, 23.788], [-3.653, 17.506, 23.788], [-6.752, 14.822, 23.788], [1.189, 12.474, 25.843], [-1.91, 9.79, 25.843], [-0.748, 14.487, 25.843], [-3.846, 11.803, 25.843], [-2.684, 16.5, 25.843], [-5.783, 13.816, 25.843], [-4.621, 18.512, 25.843], [-7.72, 15.829, 25.843], [0.608, 10.126, 25.843], [3.707, 12.809, 25.843], [-1.328, 12.138, 25.843], [1.77, 14.822, 25.843], [-3.265, 14.151, 25.843], [-0.166, 16.835, 25.843], [-5.202, 16.164, 25.843], [-2.103, 18.848, 25.843]]}, "work_of_adhesion_is_capped": "The calculated work to part is larger than the metal's own work of cohesion, so the work of adhesion is the latter. The work to part is the interface's, and a margin of under about 0.1 J/m² doesn't settle which would break first.", "run_times": ["search of a film's placings with PET-MAD (152 atoms): 56 s on 16 vCPUs (AMD EPYC).", "r²SCAN+rVV10 relaxation of a slab, 5 runs (64 to 152 atoms): 29 to 498 s each on 16 vCPUs (AMD EPYC, Intel Xeon)."]}